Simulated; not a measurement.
{"formula": "Ho(CH3ON)2(HCO2)3", "space_group": "C2", "property": "Raman spectrum", "method": {"name": "harmonic modes at Γ, from force constants, Born charges and Raman tensors by perturbation theory in r²SCAN, with Placzek's formula for a powder's areas at 532 nm and 300 K, off resonance", "program": "Our DFT code, with our own scripts for the modes, their symmetries and their areas", "known_error": "In our tests on 40 insulators, half of 110 measured Raman lines were met within 1.4%, and nine in ten within 7%; the line of largest area was the one that is measured strongest in 8 of 10 crystals (whose spectra we took from memory), and no efficiency was set against a measured one."}, "notes": ["Strongest means of largest area. Widths aren't calculated, and a narrow line may stand taller.", "Only a few kinds of bond are examined in naming a mode's motion, so it may also stretch others.", "Our tests of these vibrations against measurement had no crystal with a partly filled 4f shell in the core.", "The remaining notes are on the crystal's structure and ground state.", "Another structure of this formula may hold other molecules, as an isomer does, and then isn't a form of the same compound.", "Ho is calculated as trivalent, with its 4f electrons held in the core, so their moment and levels are left out. Its PAW file is pslibrary's, regenerated with an added f projector that was set by agreement with VASP.", "The gap in r²SCAN is usually too narrow, but the 4f levels that are left out, above all Pr's and Tb's, can really lie inside a wide gap, and make the real one narrower still."], "caution": "Some of these results are doubtful; see the notes after them.", "structure": {"cell": {"a": 11.24, "b": 7.048, "c": 6.506, "beta": 108.93}, "sites": [["N", "4c", 0.151, 0, 0.9692], ["H", "2a", 0, 0.6039, 0], ["H", "4c", 0.0113, 0.978, 0.681], ["H", "4c", 0.1249, 0.1371, 0.9736], ["H", "4c", 0.1872, 0.148, 0.3881], ["H", "4c", 0.2197, 0.941, 0.0965], ["Ho", "2b", 0, 0.5179, 0.5], ["C", "2a", 0, 0.449, 0], ["C", "4c", 0.0884, 0.9002, 0.7979], ["C", "4c", 0.2386, 0.2195, 0.5421], ["O", "4c", 0.004, 0.3652, 0.831], ["O", "4c", 0.1116, 0.7322, 0.7652], ["O", "4c", 0.1473, 0.6857, 0.3713], ["O", "4c", 0.1755, 0.3309, 0.619]], "relaxed_in": "r²SCAN", "starting_structure": "a measured one from the Crystallography Open Database"}, "values": {"lines_allowed_by_symmetry": 72, "strongest_line_cm-1": 75, "strongest_line_percent_of_area": 8, "strongest_line_efficiency_1e-9_per_cm_per_sr": 52, "total_efficiency_1e-9_per_cm_per_sr": 630, "lines": [{"frequency_cm-1": 75, "symmetry": "B", "area_percent_of_strongest": 100, "kinetic_energy_and_motion": "N 48%, C 18%"}, {"frequency_cm-1": 92, "symmetry": "A", "area_percent_of_strongest": 13, "kinetic_energy_and_motion": "O 74%, C 20%"}, {"frequency_cm-1": 101, "symmetry": "B", "area_percent_of_strongest": 7, "kinetic_energy_and_motion": "O 60%, N 16%"}, {"frequency_cm-1": 102, "symmetry": "A", "area_percent_of_strongest": 56, "kinetic_energy_and_motion": "O 34%, C 30%, H 22%"}, {"frequency_cm-1": 116, "symmetry": "B", "area_percent_of_strongest": 54, "kinetic_energy_and_motion": "O 46%, N 22%, H 16%; turns CH₃ON groups"}, {"frequency_cm-1": 118, "symmetry": "B", "area_percent_of_strongest": 18, "kinetic_energy_and_motion": "O 43%, N 21%, C 18%; shifts CH₃ON groups"}, {"frequency_cm-1": 120, "symmetry": "A", "area_percent_of_strongest": 57, "kinetic_energy_and_motion": "N 44%, O 23%, C 20%; shifts CH₃ON groups"}, {"frequency_cm-1": 126, "symmetry": "A", "area_percent_of_strongest": 32, "kinetic_energy_and_motion": "C 31%, O 28%, H 21%"}, {"frequency_cm-1": 139, "symmetry": "B", "area_percent_of_strongest": 52, "kinetic_energy_and_motion": "C 35%, O 30%, H 19%"}, {"frequency_cm-1": 142, "symmetry": "A", "area_percent_of_strongest": 85, "kinetic_energy_and_motion": "N 36%, O 31%"}, {"frequency_cm-1": 150, "symmetry": "A", "area_percent_of_strongest": 8, "kinetic_energy_and_motion": "O 76%; turns HCO₂ groups"}, {"frequency_cm-1": 155, "symmetry": "B", "area_percent_of_strongest": 33, "kinetic_energy_and_motion": "C 45%, H 22%, O 22%"}, {"frequency_cm-1": 171, "symmetry": "B", "area_percent_of_strongest": 10, "kinetic_energy_and_motion": "O 61%, Ho 17%"}, {"frequency_cm-1": 171, "symmetry": "A", "area_percent_of_strongest": 34, "kinetic_energy_and_motion": "O 57%, C 19%"}, {"frequency_cm-1": 176, "symmetry": "B", "area_percent_of_strongest": 7, "kinetic_energy_and_motion": "O 40%, C 21%, N 19%"}, {"frequency_cm-1": 183, "symmetry": "A", "area_percent_of_strongest": 7, "kinetic_energy_and_motion": "O 48%, Ho 19%"}, {"frequency_cm-1": 189, "symmetry": "B", "area_percent_of_strongest": 9, "kinetic_energy_and_motion": "O 43%, H 28%, C 21%"}, {"frequency_cm-1": 207, "symmetry": "B", "area_percent_of_strongest": 3, "kinetic_energy_and_motion": "O 39%, C 30%, H 22%"}, {"frequency_cm-1": 210, "symmetry": "B", "area_percent_of_strongest": 11, "kinetic_energy_and_motion": "O 56%"}, {"frequency_cm-1": 210, "symmetry": "A", "area_percent_of_strongest": 6, "kinetic_energy_and_motion": "O 84%; turns HCO₂ groups"}, {"frequency_cm-1": 219, "symmetry": "A", "area_percent_of_strongest": 22, "kinetic_energy_and_motion": "C 39%, H 32%, O 20%; turns CH₃ON groups"}, {"frequency_cm-1": 224, "symmetry": "B", "area_percent_of_strongest": 10, "kinetic_energy_and_motion": "O 59%"}, {"frequency_cm-1": 241, "symmetry": "A", "area_percent_of_strongest": 8, "kinetic_energy_and_motion": "O 55%, N 20%, C 17%"}, {"frequency_cm-1": 244, "symmetry": "B", "area_percent_of_strongest": 7, "kinetic_energy_and_motion": "O 73%"}, {"frequency_cm-1": 253, "symmetry": "A", "area_percent_of_strongest": 7, "kinetic_energy_and_motion": "O 85%"}, {"frequency_cm-1": 255, "symmetry": "B", "area_percent_of_strongest": 5, "kinetic_energy_and_motion": "O 80%"}, {"frequency_cm-1": 264, "symmetry": "A", "area_percent_of_strongest": 9, "kinetic_energy_and_motion": "O 67%; stretches Ho–O"}, {"frequency_cm-1": 269, "symmetry": "B", "area_percent_of_strongest": 8, "kinetic_energy_and_motion": "O 75%, C 16%; turns HCO₂ groups"}, {"frequency_cm-1": 278, "symmetry": "A", "area_percent_of_strongest": 17, "kinetic_energy_and_motion": "O 84%"}, {"frequency_cm-1": 286, "symmetry": "B", "area_percent_of_strongest": 7, "kinetic_energy_and_motion": "O 83%; stretches Ho–O"}, {"frequency_cm-1": 630, "symmetry": "B", "area_percent_of_strongest": 2, "kinetic_energy_and_motion": "H 60%, O 18%; bends CH₃ON groups"}, {"frequency_cm-1": 632, "symmetry": "B", "area_percent_of_strongest": 4, "kinetic_energy_and_motion": "H 52%, O 21%; bends CH₃ON groups"}, {"frequency_cm-1": 632, "symmetry": "A", "area_percent_of_strongest": 6, "kinetic_energy_and_motion": "O 37%, H 29%, C 21%; bends CH₃ON groups"}, {"frequency_cm-1": 679, "symmetry": "A", "area_percent_of_strongest": 6, "kinetic_energy_and_motion": "H 84%; bends CH₃ON groups"}, {"frequency_cm-1": 769, "symmetry": "A", "area_percent_of_strongest": 6, "kinetic_energy_and_motion": "O 49%, H 28%, C 21%; bends HCO₂ groups"}, {"frequency_cm-1": 783, "symmetry": "B", "area_percent_of_strongest": 2, "kinetic_energy_and_motion": "O 45%, H 34%, C 20%; bends HCO₂ groups"}, {"frequency_cm-1": 797, "symmetry": "A", "area_percent_of_strongest": "<1", "kinetic_energy_and_motion": "O 71%, C 23%; bends HCO₂ groups"}, {"frequency_cm-1": 832, "symmetry": "B", "area_percent_of_strongest": "<1", "kinetic_energy_and_motion": "H 51%, O 30%, C 17%; bends CH₃ON groups"}, {"frequency_cm-1": 835, "symmetry": "A", "area_percent_of_strongest": "<1", "kinetic_energy_and_motion": "H 54%, O 28%, C 16%; bends CH₃ON groups"}, {"frequency_cm-1": 1049, "symmetry": "B", "area_percent_of_strongest": "<1", "kinetic_energy_and_motion": "H 69%, C 28%; bends CH₃ON groups"}, {"frequency_cm-1": 1057, "symmetry": "B", "area_percent_of_strongest": 2, "kinetic_energy_and_motion": "H 54%, C 39%; bends HCO₂ groups"}, {"frequency_cm-1": 1058, "symmetry": "A", "area_percent_of_strongest": 1, "kinetic_energy_and_motion": "H 68%, C 29%; bends CH₃ON groups"}, {"frequency_cm-1": 1066, "symmetry": "B", "area_percent_of_strongest": 1, "kinetic_energy_and_motion": "H 55%, C 38%; bends HCO₂ groups"}, {"frequency_cm-1": 1067, "symmetry": "A", "area_percent_of_strongest": 2, "kinetic_energy_and_motion": "H 58%, C 36%; bends HCO₂ groups"}, {"frequency_cm-1": 1139, "symmetry": "B", "area_percent_of_strongest": 8, "kinetic_energy_and_motion": "H 60%, N 24%, O 16%; bends CH₃ON groups"}, {"frequency_cm-1": 1146, "symmetry": "A", "area_percent_of_strongest": 10, "kinetic_energy_and_motion": "H 60%, N 23%, O 16%; bends CH₃ON groups"}, {"frequency_cm-1": 1371, "symmetry": "B", "area_percent_of_strongest": 13, "kinetic_energy_and_motion": "H 42%, C 33%, N 22%"}, {"frequency_cm-1": 1371, "symmetry": "A", "area_percent_of_strongest": 16, "kinetic_energy_and_motion": "O 46%, C 34%, H 19%; stretches C–O"}, {"frequency_cm-1": 1380, "symmetry": "A", "area_percent_of_strongest": 16, "kinetic_energy_and_motion": "O 43%, C 34%, H 20%; stretches C–O symmetrically"}, {"frequency_cm-1": 1387, "symmetry": "B", "area_percent_of_strongest": 11, "kinetic_energy_and_motion": "O 42%, H 29%, C 28%; stretches C–O"}, {"frequency_cm-1": 1390, "symmetry": "A", "area_percent_of_strongest": 41, "kinetic_energy_and_motion": "H 36%, C 35%"}, {"frequency_cm-1": 1392, "symmetry": "B", "area_percent_of_strongest": 4, "kinetic_energy_and_motion": "H 66%, O 23%"}, {"frequency_cm-1": 1395, "symmetry": "A", "area_percent_of_strongest": 29, "kinetic_energy_and_motion": "H 53%, O 25%, C 18%"}, {"frequency_cm-1": 1401, "symmetry": "B", "area_percent_of_strongest": 9, "kinetic_energy_and_motion": "H 65%, O 21%"}, {"frequency_cm-1": 1412, "symmetry": "A", "area_percent_of_strongest": 13, "kinetic_energy_and_motion": "H 76%, O 16%; bends CH₃ON groups"}, {"frequency_cm-1": 1421, "symmetry": "B", "area_percent_of_strongest": 4, "kinetic_energy_and_motion": "H 82%; bends HCO₂ groups"}, {"frequency_cm-1": 1562, "symmetry": "B", "area_percent_of_strongest": 2, "kinetic_energy_and_motion": "C 48%, H 32%, O 16%; stretches C–O antisymmetrically"}, {"frequency_cm-1": 1600, "symmetry": "A", "area_percent_of_strongest": 3, "kinetic_energy_and_motion": "C 55%, H 24%, O 20%; stretches C–O antisymmetrically"}, {"frequency_cm-1": 1612, "symmetry": "A", "area_percent_of_strongest": 5, "kinetic_energy_and_motion": "H 60%, C 21%; bends CH₃ON groups"}, {"frequency_cm-1": 1616, "symmetry": "B", "area_percent_of_strongest": "<1", "kinetic_energy_and_motion": "C 50%, H 30%, O 18%; stretches C–O antisymmetrically"}, {"frequency_cm-1": 1625, "symmetry": "B", "area_percent_of_strongest": "<1", "kinetic_energy_and_motion": "C 53%, H 23%, O 20%; stretches C–O antisymmetrically"}, {"frequency_cm-1": 1708, "symmetry": "A", "area_percent_of_strongest": 3, "kinetic_energy_and_motion": "C 61%; stretches C–O"}, {"frequency_cm-1": 1728, "symmetry": "B", "area_percent_of_strongest": 3, "kinetic_energy_and_motion": "C 53%, H 22%"}, {"frequency_cm-1": 2973, "symmetry": "A", "area_percent_of_strongest": 70, "kinetic_energy_and_motion": "H 93%; stretches C–H"}, {"frequency_cm-1": 2975, "symmetry": "B", "area_percent_of_strongest": 19, "kinetic_energy_and_motion": "H 92%; stretches C–H"}, {"frequency_cm-1": 3039, "symmetry": "B", "area_percent_of_strongest": 24, "kinetic_energy_and_motion": "H 92%; stretches C–H"}, {"frequency_cm-1": 3042, "symmetry": "A", "area_percent_of_strongest": 45, "kinetic_energy_and_motion": "H 92%; stretches C–H"}, {"frequency_cm-1": 3105, "symmetry": "A", "area_percent_of_strongest": 19, "kinetic_energy_and_motion": "H 92%; stretches C–H"}, {"frequency_cm-1": 3370, "symmetry": "B", "area_percent_of_strongest": 13, "kinetic_energy_and_motion": "H 95%; stretches N–H"}, {"frequency_cm-1": 3372, "symmetry": "A", "area_percent_of_strongest": 63, "kinetic_energy_and_motion": "H 95%; stretches N–H"}, {"frequency_cm-1": 3544, "symmetry": "B", "area_percent_of_strongest": 12, "kinetic_energy_and_motion": "H 91%; stretches N–H antisymmetrically"}, {"frequency_cm-1": 3548, "symmetry": "A", "area_percent_of_strongest": 27, "kinetic_energy_and_motion": "H 91%; stretches N–H antisymmetrically"}], "optical_modes_by_where_symmetry_allows_them": {"Raman and infrared": "35A + 37B"}, "mean_electronic_permittivity": 2.56}, "ground_state": {"method": "r²SCAN", "program": "our DFT code", "energy_above_hull_meV_per_atom": 121, "magnetic_order_without_4f_moments": "none"}, "notes_on_the_results": {"notes": ["The line at 142 cm⁻¹ is 85% as strong as the strongest, so a small error could make them change places.", "For the three strongest lines, the sites with at least 15% of the kinetic energy are: N (48%) and C2 (15%) in the B line at 75 cm⁻¹; N (36%) in the A line at 142 cm⁻¹; H4 (93%) in the A line at 2973 cm⁻¹. An element's sites are numbered in the structure's order.", "Polar modes are given at their transverse frequencies, with only the Raman area that is scattered within about 15 cm⁻¹ of those. Their longitudinal and oblique waves scatter at other frequencies, up to 3560 cm⁻¹, and are left out of the lines, the total and the shares.", "A separate calculation of its harmonic spectrum, by frozen waves, found no imaginary mode at its own wavevectors.", "The remaining notes are on the crystal's structure and ground state.", "Another structure of this formula, one from the Materials Project in space group C222_1, lies 7 meV per atom below the crystal."]}, "run_times": {"this_property": ["Our DFT code, r²SCAN DFPT Γ-point phonons, permittivity and Born charges with their ground state (25 atoms, 48 k-points): 15 min on 16 vCPUs (Intel Xeon).", "Our DFT code, r²SCAN DFPT Raman tensors and χ⁽²⁾ with their ground state (25 atoms, 3×3×3 k-mesh, 4×4×4 k-mesh for the field's response in a reduced basis): 4.6 min on 16 vCPUs (AMD EPYC).", "Together these used 5.2 vCPU-hours."]}}